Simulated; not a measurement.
{"material": "amorphous Si₀.₉Ti₀.₁O₁.₇₁N₀.₁₉ on GaN", "family": "amorphous insulators on GaN and silicon carbide", "design": {"channel": "GaN", "host": "Si", "guest": "Ti", "share": 0.1, "nitrogen": 0.1}, "what": "one periodic stack of amorphous Si₀.₉Ti₀.₁O₁.₇₁N₀.₁₉ and GaN(0001), with two interfaces", "formula": "Ga120Ti4H18N128O79Si37", "method": "Quenched from the melt with the learned potential PET-MAD, and partly relaxed in r²SCAN with the channel's inner planes held. The barriers use this stack's line-up, HSE06 edges for the channel, and dielectric-dependent PBE0 edges for the vibrating glass. The channel is two mirrored halves, whose backs are capped with hydrogen and face each other across a gap.", "check_against_measurements": {"summary": "Barriers for holes were compared with 18 photoemission values from three groups, mostly of simple oxides on GaN. A change of insulator within one group's values was 0.63 eV off, against 1.03 eV for predicting no change, but among the metal oxides alone it was hardly better than predicting no change. Barriers for electrons failed the same check (1.6 eV off, no better than no change), and oxynitrides, the interface's own dipole and the other properties are unchecked.", "properties": {"barrier for holes": {"bar": "missed, with an error in a change of 0.63 eV, where 0.5 was allowed and predicting no change gives 1.03", "least_change_taken_as_resolved": "0.65 eV"}}, "failed": {"barrier for electrons": "an error in a change of 1.63 eV, against a bar of 0.50 and 1.60 for predicting no change"}}, "known_limit": "Against 12 measured cases on GaN and SiC, ten of this method's conduction edges were within about 0.8 eV, as often high as low. MgO's was about 3 eV too low, and that of an oxide of Al and Ti 1.5 eV too high. So a change in the barrier for electrons between insulators was no better than predicting none.", "caveats": ["By our own rule, a cell is partly crystallised if its cations' strongest Bragg peak is over half a perfect crystal's. Glassy ones have 0.15 to 0.4 of it, and some lie between.", "The hybrid's gaps of these glasses can miss those of real films by about 2 eV either way. Silica's is 9.9 eV against a measured 8.9 (Afanas'ev and Stesmans, 2000), and MgO's barriers on GaN are 2.3 eV for holes and 0.1 for electrons, against a measured 1.2 and 2.8 (Supardan and colleagues, 2019)."], "against_photoemission": "This very pair wasn't compared. In the check's SiO₂ on GaN, the barrier for holes is within 0.1 eV of the median of 2 series of measurements (whose values span 1.2 eV). Nitrogen moves the valence edge, and this design may miss by another amount.", "quench_ps": 13.8, "partly_crystallised": false, "strongest_bragg_peak_of_the_cations": 0.249, "barriers_ev": {"electrons": 3.397, "holes": 0.85}, "r2scan_gap_at_one_k_point_ev": 0.495, "largest_force_left_ev_angstrom": 0.104, "structure_from_learned_potential": {"lattice_angstrom": [[9.567, 5.524, 0.0], [-9.567, 5.524, 0.0], [0.0, 0.0, 47.536]], "sites_fractional": [["Ga", 0.0015, 0.507, 0.5879], ["Ga", 0.1638, 0.8274, 0.591], ["Ga", 0.0045, 0.9979, 0.5855], ["Ga", 0.1648, 0.3278, 0.5955], ["Ga", 0.3329, 0.6667, 0.5916], ["Ga", 0.3453, 0.1531, 0.5889], ["Ga", 0.4994, 0.4984, 0.5903], ["Ga", 0.6689, 0.8285, 0.5899], ["Ga", 0.4939, 0.0033, 0.5883], ["Ga", 0.6727, 0.3357, 0.5915], ["Ga", 0.8291, 0.6585, 0.5888], ["Ga", 0.835, 0.1697, 0.5839], ["N", 0.1721, 0.6695, 0.5755], ["N", 0.3258, 0.9872, 0.5726], ["N", 0.1752, 0.1653, 0.5794], ["N", 0.3277, 0.494, 0.5789], ["N", 0.5044, 0.8372, 0.5785], ["N", 0.5016, 0.3301, 0.578], ["N", 0.6651, 0.6628, 0.5749], ["N", 0.8376, 0.0023, 0.5772], ["N", 0.667, 0.1657, 0.5765], ["N", 0.8308, 0.4976, 0.574], ["N", 0.9954, 0.8275, 0.5772], ["N", 0.0041, 0.3356, 0.578], ["Ga", 0.1684, 0.6684, 0.5353], ["Ga", 0.3318, 0.9982, 0.5336], ["Ga", 0.1697, 0.1687, 0.5361], ["Ga", 0.3325, 0.4994, 0.5369], ["Ga", 0.4997, 0.8332, 0.5363], ["Ga", 0.5012, 0.3339, 0.5362], ["Ga", 0.6665, 0.6655, 0.5349], ["Ga", 0.8326, 0.9986, 0.5345], ["Ga", 0.6652, 0.1672, 0.5348], ["Ga", 0.8325, 0.4997, 0.5345], ["Ga", 0.9999, 0.8308, 0.5353], ["Ga", 0.003, 0.336, 0.5355], ["N", 0.0, 0.5, 0.5221], ["N", 0.1667, 0.8333, 0.5221], ["N", 0.0, 0.0, 0.5221], ["N", 0.1667, 0.3333, 0.5221], ["N", 0.3333, 0.6667, 0.5221], ["N", 0.3333, 0.1667, 0.5221], ["N", 0.5, 0.5, 0.5221], ["N", 0.6667, 0.8333, 0.5221], ["N", 0.5, 0.0, 0.5221], ["N", 0.6667, 0.3333, 0.5221], ["N", 0.8333, 0.6667, 0.5221], ["N", 0.8333, 0.1667, 0.5221], ["Ga", 0.0, 0.5, 0.481], ["Ga", 0.1667, 0.8333, 0.481], ["Ga", 0.0, 0.0, 0.481], ["Ga", 0.1667, 0.3333, 0.481], ["Ga", 0.3333, 0.6667, 0.481], ["Ga", 0.3333, 0.1667, 0.481], ["Ga", 0.5, 0.5, 0.481], ["Ga", 0.6667, 0.8333, 0.481], ["Ga", 0.5, 0.0, 0.481], ["Ga", 0.6667, 0.3333, 0.481], ["Ga", 0.8333, 0.6667, 0.481], ["Ga", 0.8333, 0.1667, 0.481], ["N", 0.1667, 0.6667, 0.4675], ["N", 0.3333, 1.0, 0.4675], ["N", 0.1667, 0.1667, 0.4675], ["N", 0.3333, 0.5, 0.4675], ["N", 0.5, 0.8333, 0.4675], ["N", 0.5, 0.3333, 0.4675], ["N", 0.6667, 0.6667, 0.4675], ["N", 0.8333, 1.0, 0.4675], ["N", 0.6667, 0.1667, 0.4675], ["N", 0.8333, 0.5, 0.4675], ["N", 0.0, 0.8333, 0.4675], ["N", 1.0, 0.3333, 0.4675], ["Ga", 0.1667, 0.6667, 0.4263], ["Ga", 0.3333, 1.0, 0.4263], ["Ga", 0.1667, 0.1667, 0.4263], ["Ga", 0.3333, 0.5, 0.4263], ["Ga", 0.5, 0.8333, 0.4263], ["Ga", 0.5, 0.3333, 0.4263], ["Ga", 0.6667, 0.6667, 0.4263], ["Ga", 0.8333, 1.0, 0.4263], ["Ga", 0.6667, 0.1667, 0.4263], ["Ga", 0.8333, 0.5, 0.4263], ["Ga", 0.0, 0.8333, 0.4263], ["Ga", 1.0, 0.3333, 0.4263], ["N", 0.0, 0.5, 0.4129], ["N", 0.1667, 0.8333, 0.4129], ["N", 0.0, 0.0, 0.4129], ["N", 0.1667, 0.3333, 0.4129], ["N", 0.3333, 0.6667, 0.4129], ["N", 0.3333, 0.1667, 0.4129], ["N", 0.5, 0.5, 0.4129], ["N", 0.6667, 0.8333, 0.4129], ["N", 0.5, 0.0, 0.4129], ["N", 0.6667, 0.3333, 0.4129], ["N", 0.8333, 0.6667, 0.4129], ["N", 0.8333, 0.1667, 0.4129], ["Ga", 0.0, 0.5, 0.3717], ["Ga", 0.1667, 0.8333, 0.3717], ["Ga", 0.0, 0.0, 0.3717], ["Ga", 0.1667, 0.3333, 0.3717], ["Ga", 0.3333, 0.6667, 0.3717], ["Ga", 0.3333, 0.1667, 0.3717], ["Ga", 0.5, 0.5, 0.3717], ["Ga", 0.6667, 0.8333, 0.3717], ["Ga", 0.5, 0.0, 0.3717], ["Ga", 0.6667, 0.3333, 0.3717], ["Ga", 0.8333, 0.6667, 0.3717], ["Ga", 0.8333, 0.1667, 0.3717], ["N", 0.1667, 0.6667, 0.3582], ["N", 0.3333, 1.0, 0.3582], ["N", 0.1667, 0.1667, 0.3582], ["N", 0.3333, 0.5, 0.3582], ["N", 0.5, 0.8333, 0.3582], ["N", 0.5, 0.3333, 0.3582], ["N", 0.6667, 0.6667, 0.3582], ["N", 0.8333, 1.0, 0.3582], ["N", 0.6667, 0.1667, 0.3582], ["N", 0.8333, 0.5, 0.3582], ["N", 0.0, 0.8333, 0.3582], ["N", 1.0, 0.3333, 0.3582], ["H", 0.3333, 1.0, 0.3368], ["H", 0.1667, 0.1667, 0.3368], ["H", 0.3333, 0.5, 0.3368], ["H", 0.5, 0.8333, 0.3368], ["H", 0.6667, 0.6667, 0.3368], ["H", 0.6667, 0.1667, 0.3368], ["H", 0.8333, 0.5, 0.3368], ["H", 0.0, 0.8333, 0.3368], ["H", 1.0, 0.3333, 0.3368], ["Ga", 0.9952, 0.4969, 0.9966], ["Ga", 0.1661, 0.8297, 0.9997], ["Ga", 0.0028, 0.002, 0.9996], ["Ga", 0.1677, 0.3382, 0.9971], ["Ga", 0.3336, 0.6676, 0.0026], ["Ga", 0.3329, 0.1618, 0.999], ["Ga", 0.4984, 0.4998, 0.0004], ["Ga", 0.6681, 0.8361, 0.9999], ["Ga", 0.5022, 0.0017, 0.0009], ["Ga", 0.676, 0.3341, 0.0019], ["Ga", 0.8344, 0.6687, 0.008], ["Ga", 0.8321, 0.1636, 0.0], ["N", 0.1645, 0.6643, 0.0136], ["N", 0.3317, 0.9989, 0.0135], ["N", 0.1719, 0.1722, 0.0119], ["N", 0.3315, 0.4988, 0.0142], ["N", 0.5014, 0.8358, 0.0143], ["N", 0.5019, 0.3305, 0.0109], ["N", 0.6661, 0.6661, 0.0144], ["N", 0.8363, 0.9968, 0.014], ["N", 0.6685, 0.1652, 0.015], ["N", 0.8389, 0.5055, 0.0154], ["N", 0.0026, 0.8352, 0.0142], ["N", 0.9994, 0.3338, 0.0118], ["Ga", 0.1657, 0.666, 0.0543], ["Ga", 0.3333, 0.9999, 0.0545], ["Ga", 0.1677, 0.1685, 0.0537], ["Ga", 0.3319, 0.4991, 0.0547], ["Ga", 0.5004, 0.834, 0.0549], ["Ga", 0.5, 0.3326, 0.054], ["Ga", 0.6651, 0.667, 0.0555], ["Ga", 0.8337, 0.9995, 0.0545], ["Ga", 0.6673, 0.1657, 0.0552], ["Ga", 0.8352, 0.4997, 0.056], ["Ga", 0.0024, 0.8356, 0.0555], ["Ga", 0.0003, 0.3339, 0.0534], ["N", 0.0, 0.5, 0.0681], ["N", 0.1667, 0.8333, 0.0681], ["N", 0.0, 0.0, 0.0681], ["N", 0.1667, 0.3333, 0.0681], ["N", 0.3333, 0.6667, 0.0681], ["N", 0.3333, 0.1667, 0.0681], ["N", 0.5, 0.5, 0.0681], ["N", 0.6667, 0.8333, 0.0681], ["N", 0.5, 0.0, 0.0681], ["N", 0.6667, 0.3333, 0.0681], ["N", 0.8333, 0.6667, 0.0681], ["N", 0.8333, 0.1667, 0.0681], ["Ga", 0.0, 0.5, 0.1093], ["Ga", 0.1667, 0.8333, 0.1093], ["Ga", 0.0, 0.0, 0.1093], ["Ga", 0.1667, 0.3333, 0.1093], ["Ga", 0.3333, 0.6667, 0.1093], ["Ga", 0.3333, 0.1667, 0.1093], ["Ga", 0.5, 0.5, 0.1093], ["Ga", 0.6667, 0.8333, 0.1093], ["Ga", 0.5, 0.0, 0.1093], ["Ga", 0.6667, 0.3333, 0.1093], ["Ga", 0.8333, 0.6667, 0.1093], ["Ga", 0.8333, 0.1667, 0.1093], ["N", 0.1667, 0.6667, 0.1227], ["N", 0.3333, 1.0, 0.1227], ["N", 0.1667, 0.1667, 0.1227], ["N", 0.3333, 0.5, 0.1227], ["N", 0.5, 0.8333, 0.1227], ["N", 0.5, 0.3333, 0.1227], ["N", 0.6667, 0.6667, 0.1227], ["N", 0.8333, 1.0, 0.1227], ["N", 0.6667, 0.1667, 0.1227], ["N", 0.8333, 0.5, 0.1227], ["N", 0.0, 0.8333, 0.1227], ["N", 1.0, 0.3333, 0.1227], ["Ga", 0.1667, 0.6667, 0.1639], ["Ga", 0.3333, 1.0, 0.1639], ["Ga", 0.1667, 0.1667, 0.1639], ["Ga", 0.3333, 0.5, 0.1639], ["Ga", 0.5, 0.8333, 0.1639], ["Ga", 0.5, 0.3333, 0.1639], ["Ga", 0.6667, 0.6667, 0.1639], ["Ga", 0.8333, 1.0, 0.1639], ["Ga", 0.6667, 0.1667, 0.1639], ["Ga", 0.8333, 0.5, 0.1639], ["Ga", 0.0, 0.8333, 0.1639], ["Ga", 1.0, 0.3333, 0.1639], ["N", 0.0, 0.5, 0.1774], ["N", 0.1667, 0.8333, 0.1774], ["N", 0.0, 0.0, 0.1774], ["N", 0.1667, 0.3333, 0.1774], ["N", 0.3333, 0.6667, 0.1774], ["N", 0.3333, 0.1667, 0.1774], ["N", 0.5, 0.5, 0.1774], ["N", 0.6667, 0.8333, 0.1774], ["N", 0.5, 0.0, 0.1774], ["N", 0.6667, 0.3333, 0.1774], ["N", 0.8333, 0.6667, 0.1774], ["N", 0.8333, 0.1667, 0.1774], ["Ga", 0.0, 0.5, 0.2185], ["Ga", 0.1667, 0.8333, 0.2185], ["Ga", 0.0, 0.0, 0.2185], ["Ga", 0.1667, 0.3333, 0.2185], ["Ga", 0.3333, 0.6667, 0.2185], ["Ga", 0.3333, 0.1667, 0.2185], ["Ga", 0.5, 0.5, 0.2185], ["Ga", 0.6667, 0.8333, 0.2185], ["Ga", 0.5, 0.0, 0.2185], ["Ga", 0.6667, 0.3333, 0.2185], ["Ga", 0.8333, 0.6667, 0.2185], ["Ga", 0.8333, 0.1667, 0.2185], ["N", 0.1667, 0.6667, 0.232], ["N", 0.3333, 1.0, 0.232], ["N", 0.1667, 0.1667, 0.232], ["N", 0.3333, 0.5, 0.232], ["N", 0.5, 0.8333, 0.232], ["N", 0.5, 0.3333, 0.232], ["N", 0.6667, 0.6667, 0.232], ["N", 0.8333, 1.0, 0.232], ["N", 0.6667, 0.1667, 0.232], ["N", 0.8333, 0.5, 0.232], ["N", 0.0, 0.8333, 0.232], ["N", 1.0, 0.3333, 0.232], ["H", 0.3333, 1.0, 0.2535], ["H", 0.1667, 0.1667, 0.2535], ["H", 0.3333, 0.5, 0.2535], ["H", 0.5, 0.8333, 0.2535], ["H", 0.6667, 0.6667, 0.2535], ["H", 0.6667, 0.1667, 0.2535], ["H", 0.8333, 0.5, 0.2535], ["H", 0.0, 0.8333, 0.2535], ["H", 1.0, 0.3333, 0.2535], ["Si", 0.8592, 0.5109, 0.6406], ["O", 0.1304, 0.4611, 0.8494], ["Ti", 0.1937, 0.6901, 0.944], ["O", 0.4501, 0.2004, 0.7644], ["O", 0.4648, 0.7368, 0.6753], ["O", 0.7952, 0.2839, 0.77], ["O", 0.7338, 0.4988, 0.8713], ["O", 0.578, 0.265, 0.9348], ["O", 0.9412, 0.737, 0.889], ["O", 0.6583, 0.2318, 0.8621], ["O", 0.1532, 0.7267, 0.7558], ["O", 0.7147, 0.8121, 0.6256], ["Si", 0.0267, 0.9054, 0.8858], ["O", 0.0472, 0.078, 0.8214], ["O", 0.5325, 0.6948, 0.7746], ["Si", 0.1469, 0.32, 0.9264], ["Si", 0.141, 0.5507, 0.8213], ["Si", 0.7691, 0.1794, 0.8541], ["O", 0.5882, 0.4546, 0.7399], ["Si", 0.8412, 0.1325, 0.9316], ["O", 0.4533, 0.0973, 0.6182], ["O", 0.5476, 0.625, 0.8241], ["O", 0.128, 0.9671, 0.9131], ["O", 0.2398, 0.2445, 0.8586], ["O", 0.7405, 0.5589, 0.8022], ["Si", 0.8689, 0.5694, 0.8914], ["O", 0.1111, 0.2697, 0.6316], ["Si", 0.1474, 0.8375, 0.7774], ["O", 0.115, 0.9406, 0.7582], ["O", 0.9996, 0.1778, 0.9223], ["O", 0.3738, 0.9475, 0.8507], ["N", 0.2754, 0.5549, 0.8017], ["Si", 0.5764, 0.5013, 0.8121], ["Si", 0.0127, 0.6387, 0.7363], ["O", 0.8075, 0.2566, 0.9227], ["O", 0.2117, 0.741, 0.9066], ["Si", 0.8976, 0.3162, 0.7969], ["N", 0.4373, 0.4145, 0.7888], ["O", 0.3526, 0.6813, 0.9625], ["O", 0.011, 0.752, 0.798], ["Si", 0.7729, 0.2328, 0.738], ["O", 0.0289, 0.5214, 0.7196], ["O", 0.4273, 0.7581, 0.8757], ["O", 0.9953, 0.7562, 0.7185], ["Si", 0.0392, 0.4206, 0.878], ["O", 0.7183, 0.0163, 0.8603], ["N", 0.8969, 0.5078, 0.6735], ["Si", 0.3579, 0.2339, 0.7865], ["O", 0.4257, 0.5065, 0.8743], ["O", 0.4697, 0.65, 0.9191], ["O", 0.9643, 0.1179, 0.6765], ["Si", 0.7605, 0.9341, 0.8835], ["O", 0.2304, 0.2713, 0.6814], ["Si", 0.4543, 0.6753, 0.8045], ["O", 0.8212, 0.1074, 0.9644], ["O", 0.321, 0.1079, 0.9542], ["Si", 0.0433, 0.5177, 0.6847], ["O", 0.3201, 0.6791, 0.6287], ["Si", 0.8953, 0.5877, 0.7926], ["Si", 0.8665, 0.0455, 0.7044], ["Si", 0.3365, 0.8519, 0.8227], ["O", 0.9122, 0.2641, 0.8718], ["O", 0.1309, 0.4331, 0.9058], ["O", 0.3227, 0.4799, 0.7417], ["O", 0.7995, 0.2065, 0.8208], ["Si", 0.1893, 0.106, 0.8396], ["O", 0.6615, 0.766, 0.8801], ["Si", 0.1559, 0.9699, 0.9466], ["O", 0.4844, 0.5231, 0.9633], ["O", 0.419, 0.2408, 0.7099], ["O", 0.7382, 0.3635, 0.6271], ["O", 0.3109, 0.1419, 0.8162], ["Si", 0.2852, 0.1653, 0.6898], ["O", 0.1772, 0.3587, 0.959], ["Si", 0.354, 0.3415, 0.8825], ["O", 0.0448, 0.9962, 0.9628], ["Ti", 0.2529, 0.4117, 0.7754], ["O", 0.1956, 0.7088, 0.8317], ["O", 0.6473, 0.2509, 0.7266], ["O", 0.782, 0.3647, 0.9702], ["Ti", 0.3586, 0.8698, 0.8859], ["O", 0.5282, 0.532, 0.6277], ["O", 0.9326, 0.9648, 0.7233], ["Si", 0.068, 0.1654, 0.7933], ["O", 0.7193, 0.9255, 0.6912], ["Si", 0.3326, 0.0026, 0.6423], ["O", 0.0738, 0.3916, 0.6768], ["O", 0.053, 0.5414, 0.9595], ["Si", 0.5281, 0.2902, 0.7355], ["N", 0.9706, 0.4899, 0.8065], ["O", 0.6714, 0.6771, 0.6726], ["O", 0.8008, 0.6285, 0.6294], ["Si", 0.7482, 0.349, 0.9372], ["O", 0.3796, 0.9057, 0.6585], ["O", 0.554, 0.3758, 0.8331], ["Si", 0.6081, 0.7625, 0.6893], ["O", 0.9789, 0.5254, 0.8807], ["O", 0.7417, 0.9919, 0.9136], ["Si", 0.6068, 0.3463, 0.8627], ["Si", 0.4956, 0.6655, 0.886], ["O", 0.2911, 0.9097, 0.7953], ["O", 0.1868, 0.9142, 0.6251], ["Si", 0.3359, 0.7398, 0.66], ["Si", 0.4917, 0.6638, 0.9521], ["O", 0.9184, 0.961, 0.8808], ["O", 0.4292, 0.0133, 0.9114], ["N", 0.8457, 0.1555, 0.7247], ["N", 0.2036, 0.2099, 0.7732], ["O", 0.8141, 0.5027, 0.9226], ["Ti", 0.5124, 0.5687, 0.7469], ["O", 0.6313, 0.7988, 0.9628], ["O", 0.5128, 0.0324, 0.9634], ["O", 0.1933, 0.6593, 0.6777], ["O", 0.3285, 0.1217, 0.6606], ["O", 0.4735, 0.2963, 0.8834], ["Si", 0.6719, 0.6609, 0.6394], ["Si", 0.051, 0.9203, 0.7259], ["O", 0.2743, 0.307, 0.9123], ["O", 0.1734, 0.0206, 0.7046], ["O", 0.4619, 0.82, 0.8149], ["O", 0.8834, 0.5633, 0.7586], ["N", 0.168, 0.8318, 0.9596], ["Si", 0.0952, 0.266, 0.666], ["Si", 0.463, 0.1027, 0.9403], ["O", 0.0013, 0.5818, 0.6214], ["O", 0.1338, 0.9668, 0.8588], ["O", 0.5775, 0.6942, 0.72], ["N", 0.0319, 0.29, 0.7886]]}, "structure_after_r2scan": {"lattice_angstrom": [[9.567, 5.524, 0.0], [-9.567, 5.524, 0.0], [0.0, 0.0, 47.536]], "sites_fractional": [["Ga", 0.0017, 0.5087, 0.5883], ["Ga", 0.1619, 0.8274, 0.5916], ["Ga", 0.0052, 0.9992, 0.587], ["Ga", 0.1638, 0.3289, 0.5954], ["Ga", 0.3323, 0.6642, 0.5916], ["Ga", 0.3446, 0.1534, 0.5893], ["Ga", 0.4992, 0.4973, 0.5903], ["Ga", 0.6682, 0.8276, 0.5904], ["Ga", 0.4942, 0.0048, 0.5887], ["Ga", 0.6732, 0.3357, 0.5915], ["Ga", 0.8294, 0.6579, 0.5895], ["Ga", 0.8365, 0.171, 0.5856], ["N", 0.1733, 0.6709, 0.5756], ["N", 0.3256, 0.9872, 0.5728], ["N", 0.175, 0.1661, 0.5793], ["N", 0.3283, 0.4931, 0.5784], ["N", 0.5034, 0.8367, 0.5789], ["N", 0.5022, 0.3299, 0.5777], ["N", 0.6658, 0.6629, 0.5751], ["N", 0.8376, 0.0023, 0.5777], ["N", 0.6681, 0.1656, 0.5766], ["N", 0.8313, 0.4988, 0.5738], ["N", 0.995, 0.8284, 0.5775], ["N", 0.0039, 0.3374, 0.5778], ["Ga", 0.1686, 0.6688, 0.5356], ["Ga", 0.3318, 0.9981, 0.5339], ["Ga", 0.1696, 0.1686, 0.5364], ["Ga", 0.3324, 0.499, 0.5369], ["Ga", 0.4994, 0.8333, 0.5367], ["Ga", 0.5012, 0.3339, 0.5363], ["Ga", 0.6667, 0.6654, 0.5352], ["Ga", 0.8328, 0.999, 0.5351], ["Ga", 0.6657, 0.1672, 0.5352], ["Ga", 0.8326, 0.5, 0.5346], ["Ga", 0.9996, 0.8309, 0.5357], ["Ga", 0.0026, 0.3361, 0.5358], ["N", 0.0, 0.5, 0.5221], ["N", 0.1667, 0.8333, 0.5221], ["N", 0.0, 0.0, 0.5221], ["N", 0.1667, 0.3333, 0.5221], ["N", 0.3333, 0.6667, 0.5221], ["N", 0.3333, 0.1667, 0.5221], ["N", 0.5, 0.5, 0.5221], ["N", 0.6667, 0.8333, 0.5221], ["N", 0.5, 0.0, 0.5221], ["N", 0.6667, 0.3333, 0.5221], ["N", 0.8333, 0.6667, 0.5221], ["N", 0.8333, 0.1667, 0.5221], ["Ga", 0.0, 0.5, 0.481], ["Ga", 0.1667, 0.8333, 0.481], ["Ga", 0.0, 0.0, 0.481], ["Ga", 0.1667, 0.3333, 0.481], ["Ga", 0.3333, 0.6667, 0.481], ["Ga", 0.3333, 0.1667, 0.481], ["Ga", 0.5, 0.5, 0.481], ["Ga", 0.6667, 0.8333, 0.481], ["Ga", 0.5, 0.0, 0.481], ["Ga", 0.6667, 0.3333, 0.481], ["Ga", 0.8333, 0.6667, 0.481], ["Ga", 0.8333, 0.1667, 0.481], ["N", 0.1667, 0.6667, 0.4675], ["N", 0.3333, 1.0, 0.4675], ["N", 0.1667, 0.1667, 0.4675], ["N", 0.3333, 0.5, 0.4675], ["N", 0.5, 0.8333, 0.4675], ["N", 0.5, 0.3333, 0.4675], ["N", 0.6667, 0.6667, 0.4675], ["N", 0.8333, 1.0, 0.4675], ["N", 0.6667, 0.1667, 0.4675], ["N", 0.8333, 0.5, 0.4675], ["N", 0.0, 0.8333, 0.4675], ["N", 1.0, 0.3333, 0.4675], ["Ga", 0.1667, 0.6667, 0.4263], ["Ga", 0.3333, 1.0, 0.4263], ["Ga", 0.1667, 0.1667, 0.4263], ["Ga", 0.3333, 0.5, 0.4263], ["Ga", 0.5, 0.8333, 0.4263], ["Ga", 0.5, 0.3333, 0.4263], ["Ga", 0.6667, 0.6667, 0.4263], ["Ga", 0.8333, 1.0, 0.4263], ["Ga", 0.6667, 0.1667, 0.4263], ["Ga", 0.8333, 0.5, 0.4263], ["Ga", 0.0, 0.8333, 0.4263], ["Ga", 1.0, 0.3333, 0.4263], ["N", 0.0, 0.5, 0.4129], ["N", 0.1667, 0.8333, 0.4129], ["N", 0.0, 0.0, 0.4129], ["N", 0.1667, 0.3333, 0.4129], ["N", 0.3333, 0.6667, 0.4129], ["N", 0.3333, 0.1667, 0.4129], ["N", 0.5, 0.5, 0.4129], ["N", 0.6667, 0.8333, 0.4129], ["N", 0.5, 0.0, 0.4129], ["N", 0.6667, 0.3333, 0.4129], ["N", 0.8333, 0.6667, 0.4129], ["N", 0.8333, 0.1667, 0.4129], ["Ga", 0.0, 0.5, 0.3717], ["Ga", 0.1667, 0.8333, 0.3717], ["Ga", 0.0, 0.0, 0.3717], ["Ga", 0.1667, 0.3333, 0.3717], ["Ga", 0.3333, 0.6667, 0.3717], ["Ga", 0.3333, 0.1667, 0.3717], ["Ga", 0.5, 0.5, 0.3717], ["Ga", 0.6667, 0.8333, 0.3717], ["Ga", 0.5, 0.0, 0.3717], ["Ga", 0.6667, 0.3333, 0.3717], ["Ga", 0.8333, 0.6667, 0.3717], ["Ga", 0.8333, 0.1667, 0.3717], ["N", 0.1667, 0.6667, 0.3582], ["N", 0.3333, 1.0, 0.3582], ["N", 0.1667, 0.1667, 0.3582], ["N", 0.3333, 0.5, 0.3582], ["N", 0.5, 0.8333, 0.3582], ["N", 0.5, 0.3333, 0.3582], ["N", 0.6667, 0.6667, 0.3582], ["N", 0.8333, 1.0, 0.3582], ["N", 0.6667, 0.1667, 0.3582], ["N", 0.8333, 0.5, 0.3582], ["N", 0.0, 0.8333, 0.3582], ["N", 1.0, 0.3333, 0.3582], ["H", 0.3333, 1.0, 0.3368], ["H", 0.1667, 0.1667, 0.3368], ["H", 0.3333, 0.5, 0.3368], ["H", 0.5, 0.8333, 0.3368], ["H", 0.6667, 0.6667, 0.3368], ["H", 0.6667, 0.1667, 0.3368], ["H", 0.8333, 0.5, 0.3368], ["H", 0.0, 0.8333, 0.3368], ["H", 1.0, 0.3333, 0.3368], ["Ga", 0.9957, 0.4989, 0.9969], ["Ga", 0.1658, 0.8313, 0.9997], ["Ga", 0.002, 0.0024, 0.9998], ["Ga", 0.1668, 0.3392, 0.9969], ["Ga", 0.3333, 0.669, 0.0025], ["Ga", 0.3318, 0.1627, 0.9986], ["Ga", 0.4975, 0.501, 0.0001], ["Ga", 0.6674, 0.8375, 0.9995], ["Ga", 0.5018, 0.0039, 0.0007], ["Ga", 0.6748, 0.335, 0.0019], ["Ga", 0.8338, 0.669, 0.0077], ["Ga", 0.8315, 0.1647, 0.0001], ["N", 0.1647, 0.666, 0.0137], ["N", 0.3312, 0.0005, 0.0136], ["N", 0.1711, 0.1732, 0.0119], ["N", 0.3307, 0.4998, 0.0142], ["N", 0.5013, 0.8377, 0.0142], ["N", 0.5008, 0.3319, 0.011], ["N", 0.6656, 0.6672, 0.0142], ["N", 0.8357, 0.9979, 0.0138], ["N", 0.6682, 0.1667, 0.0151], ["N", 0.839, 0.5061, 0.0155], ["N", 0.0019, 0.8357, 0.0143], ["N", 0.9988, 0.3348, 0.0119], ["Ga", 0.1657, 0.6663, 0.0543], ["Ga", 0.3333, 0.0002, 0.0544], ["Ga", 0.1678, 0.1688, 0.0536], ["Ga", 0.3316, 0.4992, 0.0546], ["Ga", 0.5003, 0.8345, 0.0547], ["Ga", 0.4995, 0.3326, 0.0538], ["Ga", 0.665, 0.6671, 0.0553], ["Ga", 0.8335, 0.9995, 0.0544], ["Ga", 0.6671, 0.1658, 0.0551], ["Ga", 0.8353, 0.4998, 0.0559], ["Ga", 0.0022, 0.8354, 0.0554], ["Ga", 0.0002, 0.334, 0.0533], ["N", 0.0, 0.5, 0.0681], ["N", 0.1667, 0.8333, 0.0681], ["N", 0.0, 0.0, 0.0681], ["N", 0.1667, 0.3333, 0.0681], ["N", 0.3333, 0.6667, 0.0681], ["N", 0.3333, 0.1667, 0.0681], ["N", 0.5, 0.5, 0.0681], ["N", 0.6667, 0.8333, 0.0681], ["N", 0.5, 0.0, 0.0681], ["N", 0.6667, 0.3333, 0.0681], ["N", 0.8333, 0.6667, 0.0681], ["N", 0.8333, 0.1667, 0.0681], ["Ga", 0.0, 0.5, 0.1093], ["Ga", 0.1667, 0.8333, 0.1093], ["Ga", 0.0, 0.0, 0.1093], ["Ga", 0.1667, 0.3333, 0.1093], ["Ga", 0.3333, 0.6667, 0.1093], ["Ga", 0.3333, 0.1667, 0.1093], ["Ga", 0.5, 0.5, 0.1093], ["Ga", 0.6667, 0.8333, 0.1093], ["Ga", 0.5, 0.0, 0.1093], ["Ga", 0.6667, 0.3333, 0.1093], ["Ga", 0.8333, 0.6667, 0.1093], ["Ga", 0.8333, 0.1667, 0.1093], ["N", 0.1667, 0.6667, 0.1227], ["N", 0.3333, 1.0, 0.1227], ["N", 0.1667, 0.1667, 0.1227], ["N", 0.3333, 0.5, 0.1227], ["N", 0.5, 0.8333, 0.1227], ["N", 0.5, 0.3333, 0.1227], ["N", 0.6667, 0.6667, 0.1227], ["N", 0.8333, 1.0, 0.1227], ["N", 0.6667, 0.1667, 0.1227], ["N", 0.8333, 0.5, 0.1227], ["N", 0.0, 0.8333, 0.1227], ["N", 1.0, 0.3333, 0.1227], ["Ga", 0.1667, 0.6667, 0.1639], ["Ga", 0.3333, 1.0, 0.1639], ["Ga", 0.1667, 0.1667, 0.1639], ["Ga", 0.3333, 0.5, 0.1639], ["Ga", 0.5, 0.8333, 0.1639], ["Ga", 0.5, 0.3333, 0.1639], ["Ga", 0.6667, 0.6667, 0.1639], ["Ga", 0.8333, 1.0, 0.1639], ["Ga", 0.6667, 0.1667, 0.1639], ["Ga", 0.8333, 0.5, 0.1639], ["Ga", 0.0, 0.8333, 0.1639], ["Ga", 1.0, 0.3333, 0.1639], ["N", 0.0, 0.5, 0.1774], ["N", 0.1667, 0.8333, 0.1774], ["N", 0.0, 0.0, 0.1774], ["N", 0.1667, 0.3333, 0.1774], ["N", 0.3333, 0.6667, 0.1774], ["N", 0.3333, 0.1667, 0.1774], ["N", 0.5, 0.5, 0.1774], ["N", 0.6667, 0.8333, 0.1774], ["N", 0.5, 0.0, 0.1774], ["N", 0.6667, 0.3333, 0.1774], ["N", 0.8333, 0.6667, 0.1774], ["N", 0.8333, 0.1667, 0.1774], ["Ga", 0.0, 0.5, 0.2185], ["Ga", 0.1667, 0.8333, 0.2185], ["Ga", 0.0, 0.0, 0.2185], ["Ga", 0.1667, 0.3333, 0.2185], ["Ga", 0.3333, 0.6667, 0.2185], ["Ga", 0.3333, 0.1667, 0.2185], ["Ga", 0.5, 0.5, 0.2185], ["Ga", 0.6667, 0.8333, 0.2185], ["Ga", 0.5, 0.0, 0.2185], ["Ga", 0.6667, 0.3333, 0.2185], ["Ga", 0.8333, 0.6667, 0.2185], ["Ga", 0.8333, 0.1667, 0.2185], ["N", 0.1667, 0.6667, 0.232], ["N", 0.3333, 1.0, 0.232], ["N", 0.1667, 0.1667, 0.232], ["N", 0.3333, 0.5, 0.232], ["N", 0.5, 0.8333, 0.232], ["N", 0.5, 0.3333, 0.232], ["N", 0.6667, 0.6667, 0.232], ["N", 0.8333, 1.0, 0.232], ["N", 0.6667, 0.1667, 0.232], ["N", 0.8333, 0.5, 0.232], ["N", 0.0, 0.8333, 0.232], ["N", 1.0, 0.3333, 0.232], ["H", 0.3333, 1.0, 0.2535], ["H", 0.1667, 0.1667, 0.2535], ["H", 0.3333, 0.5, 0.2535], ["H", 0.5, 0.8333, 0.2535], ["H", 0.6667, 0.6667, 0.2535], ["H", 0.6667, 0.1667, 0.2535], ["H", 0.8333, 0.5, 0.2535], ["H", 0.0, 0.8333, 0.2535], ["H", 1.0, 0.3333, 0.2535], ["Si", 0.8635, 0.5133, 0.641], ["O", 0.121, 0.4625, 0.8492], ["Ti", 0.1892, 0.6913, 0.9439], ["O", 0.4413, 0.2022, 0.7657], ["O", 0.4606, 0.7273, 0.6748], ["O", 0.7814, 0.2808, 0.7701], ["O", 0.7258, 0.5002, 0.8711], ["O", 0.5697, 0.2663, 0.9338], ["O", 0.9328, 0.7392, 0.8891], ["O", 0.6492, 0.2332, 0.8618], ["O", 0.1473, 0.7311, 0.7563], ["O", 0.7059, 0.8046, 0.6262], ["Si", 0.0186, 0.9074, 0.8858], ["O", 0.0378, 0.0838, 0.8218], ["O", 0.523, 0.6967, 0.7747], ["Si", 0.1399, 0.3218, 0.9264], ["Si", 0.1301, 0.5517, 0.8211], ["Si", 0.7609, 0.1817, 0.8539], ["O", 0.5838, 0.4559, 0.7407], ["Si", 0.8332, 0.1344, 0.9316], ["O", 0.455, 0.1054, 0.618], ["O", 0.5384, 0.6283, 0.8241], ["O", 0.121, 0.9671, 0.9132], ["O", 0.2277, 0.2472, 0.8594], ["O", 0.7304, 0.5622, 0.8009], ["Si", 0.8611, 0.5715, 0.8911], ["O", 0.0921, 0.2628, 0.6304], ["Si", 0.1369, 0.8405, 0.7775], ["O", 0.1046, 0.9427, 0.7581], ["O", 0.9923, 0.179, 0.9231], ["O", 0.3631, 0.9479, 0.8509], ["N", 0.2653, 0.5575, 0.8015], ["Si", 0.5676, 0.5052, 0.8117], ["Si", 0.0103, 0.6412, 0.736], ["O", 0.801, 0.2594, 0.9229], ["O", 0.2023, 0.7397, 0.9069], ["Si", 0.8879, 0.3176, 0.7965], ["N", 0.4267, 0.4174, 0.789], ["O", 0.3491, 0.6836, 0.9628], ["O", 0.9995, 0.7531, 0.7977], ["Si", 0.7531, 0.2217, 0.7385], ["O", 0.0376, 0.5312, 0.7193], ["O", 0.4164, 0.7571, 0.8754], ["O", 0.99, 0.757, 0.7183], ["Si", 0.0308, 0.4218, 0.8778], ["O", 0.7101, 0.0185, 0.8603], ["N", 0.8987, 0.5022, 0.6732], ["Si", 0.3477, 0.2367, 0.7871], ["O", 0.4181, 0.5082, 0.8746], ["O", 0.4621, 0.6536, 0.9191], ["O", 0.9585, 0.1231, 0.6772], ["Si", 0.7526, 0.937, 0.8836], ["O", 0.2288, 0.2594, 0.6762], ["Si", 0.4443, 0.6778, 0.8044], ["O", 0.8097, 0.1077, 0.9644], ["O", 0.3153, 0.109, 0.9542], ["Si", 0.0471, 0.5204, 0.6847], ["O", 0.31, 0.6442, 0.6288], ["Si", 0.8857, 0.5887, 0.7919], ["Si", 0.8558, 0.0432, 0.7041], ["Si", 0.3248, 0.8532, 0.8227], ["O", 0.9027, 0.2655, 0.8721], ["O", 0.1224, 0.433, 0.9057], ["O", 0.3195, 0.4836, 0.7417], ["O", 0.7917, 0.2083, 0.8207], ["Si", 0.1785, 0.1103, 0.8399], ["O", 0.6534, 0.7689, 0.8803], ["Si", 0.1511, 0.9705, 0.9465], ["O", 0.4806, 0.5254, 0.9632], ["O", 0.4036, 0.2456, 0.712], ["O", 0.7488, 0.3652, 0.626], ["O", 0.3021, 0.1475, 0.817], ["Si", 0.2814, 0.1599, 0.6899], ["O", 0.1713, 0.362, 0.9591], ["Si", 0.3457, 0.343, 0.8826], ["O", 0.0395, 0.9954, 0.9629], ["Ti", 0.2446, 0.415, 0.7753], ["O", 0.1848, 0.7099, 0.8318], ["O", 0.6298, 0.2433, 0.7269], ["O", 0.7724, 0.3698, 0.9696], ["Ti", 0.3484, 0.8691, 0.8857], ["O", 0.5259, 0.5234, 0.6278], ["O", 0.9195, 0.9602, 0.7228], ["Si", 0.0572, 0.1682, 0.7932], ["O", 0.7144, 0.9233, 0.6888], ["Si", 0.3381, 0.0013, 0.6419], ["O", 0.0869, 0.3986, 0.6771], ["O", 0.0484, 0.5425, 0.9597], ["Si", 0.5174, 0.2905, 0.7367], ["N", 0.9597, 0.4909, 0.8063], ["O", 0.6662, 0.6698, 0.6732], ["O", 0.7976, 0.6256, 0.6299], ["Si", 0.7398, 0.3513, 0.9366], ["O", 0.3864, 0.8916, 0.6507], ["O", 0.548, 0.3802, 0.8327], ["Si", 0.6052, 0.7592, 0.6893], ["O", 0.9718, 0.5276, 0.881], ["O", 0.7331, 0.9942, 0.9137], ["Si", 0.5984, 0.3484, 0.8622], ["Si", 0.4878, 0.6675, 0.8858], ["O", 0.2791, 0.9143, 0.796], ["O", 0.1899, 0.9262, 0.6247], ["Si", 0.3337, 0.7266, 0.6581], ["Si", 0.4872, 0.666, 0.9519], ["O", 0.9107, 0.9641, 0.8815], ["O", 0.4197, 0.0116, 0.9116], ["N", 0.8273, 0.1472, 0.7246], ["N", 0.1937, 0.211, 0.7734], ["O", 0.8057, 0.5056, 0.9223], ["Ti", 0.5076, 0.5711, 0.7472], ["O", 0.6282, 0.7998, 0.9626], ["O", 0.5083, 0.038, 0.9635], ["O", 0.1934, 0.6654, 0.6762], ["O", 0.3434, 0.1057, 0.6652], ["O", 0.4647, 0.2975, 0.8829], ["Si", 0.6666, 0.6543, 0.64], ["Si", 0.0403, 0.9196, 0.7258], ["O", 0.2683, 0.3092, 0.9128], ["O", 0.1613, 0.0205, 0.7044], ["O", 0.4508, 0.8224, 0.8147], ["O", 0.8791, 0.5632, 0.7579], ["N", 0.1661, 0.834, 0.9598], ["Si", 0.0912, 0.2647, 0.6653], ["Si", 0.4569, 0.1043, 0.9399], ["O", 0.0034, 0.595, 0.6206], ["O", 0.1249, 0.9701, 0.8588], ["O", 0.5791, 0.7008, 0.7207], ["N", 0.0226, 0.2931, 0.7879]]}, "definitions": "The barrier for holes is the channel's valence edge less the insulator's, and that for electrons is the insulator's conduction edge less the channel's. By our own rule, the glass's valence edge passes over one filled level for every 20 anions, which in oxides usually puts it 0.2 to 0.7 eV under the highest, and with nitrogen can put it further. Its conduction edge passes over up to as many empty levels that are spread over fewer than ten atoms.", "run_times": ["r²SCAN and HSE06 on the channel's crystal (4 atoms): 11 s on 16 vCPUs (Intel Xeon).", "melt, quench and vibrations of the glass with PET-MAD, 6 runs (116 atoms): 2,760 to 3,113 s each on 4 vCPUs (AMD EPYC).", "r²SCAN relaxation of the glass in the DFT code, 6 runs (116 atoms): 142 to 260 s each on 16 vCPUs (AMD EPYC).", "levels of the glass in the DFT code, once with HSE06 and twice with dielectric-dependent PBE0, 6 runs (116 atoms): 180 to 379 s each on 16 vCPUs (AMD EPYC, Intel Xeon).", "melt and quench of the insulator on the channel with PET-MAD, 10 runs (296 atoms): 544 to 1,704 s each on 16 vCPUs (AMD EPYC, Intel Xeon).", "r²SCAN relaxation of the stack in the DFT code, 10 runs (386 atoms): 368 to 1,121 s each on 16 vCPUs (AMD EPYC, Intel Xeon)."]}